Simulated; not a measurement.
{"formula": "Co(NH3)6(SeCN)Cl2", "space_group": "C2/m", "property": "relaxed structure and formation energy", "method": {"name": "r²SCAN+rVV10", "program": "dft", "known_error": "On molecular and organic crystals with hydrogen in our tests, none with a Hubbard U, it put 14 formation energies 0.1 eV per atom below their measured enthalpies, and made volumes 5% too small, on average. Its competing phases and elements may have used any of our builds. Put on one zero, their energies agreed within 0.13 meV per atom in nine of ten, but about one magnetic run in fifty ended in another state."}, "notes": ["The hull is built from a list of measured and predicted phases of these elements, in the same method. Most of those were relaxed by a learned potential and then loosely by DFT, which in a few left the potential's cell as it was.", "In our tests the cohesive energies of 22 transition metals missed by 0.4 eV per atom on average, and a compound carries its elements' errors in proportion.", "The formation energy leaves out zero-point energy, which matters with so much hydrogen, and in our tests those of compounds rich in N–H bonds lay 0.06 to 0.19 eV per atom below their measured enthalpies.", "The cohesive energy is relative to free atoms, and not to free molecules.", "A label such as Co1 counts that element's sites, in the structure's order.", "In a crystal of molecules, the gap in r²SCAN+rVV10 was typically 35 to 45% narrower than by G₀W₀ in our tests.", "r²SCAN puts the magnetic metals Cr, Fe and Co too low in energy beside many of their compounds, so this crystal's energy above the hull may be too high."], "structure": {"cell": {"a": 12.822, "b": 7.066, "c": 13.85, "beta": 115.55}, "sites": [["Co", "2a", 0, 0, 0], ["Co", "2d", 0, 0.5, 0.5], ["C", "4i", 0.2291, 0, 0.8058], ["N", "4i", 0.0748, 0, 0.1565], ["N", "4i", 0.1418, 0, 0.8133], ["N", "4i", 0.3979, 0, 0.5707], ["N", "8j", 0.0919, 0.3, 0.5982], ["N", "8j", 0.108, 0.1928, 0.9976], ["H", "4i", 0.0142, 0, 0.1865], ["H", "4i", 0.3115, 0, 0.518], ["H", "8j", 0.0908, 0.3843, 0.3818], ["H", "8j", 0.039, 0.1907, 0.598], ["H", "8j", 0.0962, 0.3183, 0.0282], ["H", "8j", 0.1046, 0.22, 0.9238], ["H", "8j", 0.1317, 0.3454, 0.6761], ["H", "8j", 0.1252, 0.1165, 0.1878], ["H", "8j", 0.1523, 0.2419, 0.5776], ["H", "8j", 0.1911, 0.152, 0.0463], ["Se", "4i", 0.3659, 0, 0.7981], ["Cl", "4i", 0.1239, 0, 0.4206], ["Cl", "4i", 0.3522, 0, 0.1704]], "relaxed_in": "r²SCAN+rVV10", "before_relaxation": {"source": "a measured one from the Crystallography Open Database", "space_group": "C2/m", "cell": {"a": 12.948, "b": 7.334, "c": 13.849, "beta": 115.35}, "sites": [["Co", "2a", 0, 0, 0], ["Co", "2d", 0, 0.5, 0.5], ["C", "4i", 0.2264, 0, 0.8044], ["N", "4i", 0.0804, 0, 0.1573], ["N", "4i", 0.1388, 0, 0.8063], ["N", "4i", 0.4196, 0, 0.5887], ["N", "8j", 0.1003, 0.3147, 0.5929], ["N", "8j", 0.1052, 0.1865, 0.9931], ["H", "4i", 0.0295, 0, 0.1847], ["H", "4i", 0.3447, 0, 0.5476], ["H", "8j", 0.0615, 0.4009, 0.3703], ["H", "8j", 0.0678, 0.2057, 0.5734], ["H", "8j", 0.0863, 0.2946, 0.01], ["H", "8j", 0.1008, 0.1908, 0.9272], ["H", "8j", 0.1126, 0.3373, 0.6601], ["H", "8j", 0.124, 0.0991, 0.1791], ["H", "8j", 0.1665, 0.3162, 0.5877], ["H", "8j", 0.1763, 0.1587, 0.039], ["Se", "4i", 0.3674, 0, 0.8054], ["Cl", "4i", 0.141, 0, 0.4337], ["Cl", "4i", 0.3492, 0, 0.1681]]}}, "values": {"formation_energy_eV_per_atom": -0.468, "energy_above_hull_meV_per_atom": 3, "cohesive_energy_eV_per_atom": 3.59, "band_gap_eV": 3.0, "gap_is_direct": false, "least_direct_gap_eV": 3.08, "density_g_per_cm3": 1.98, "volume_Å3_per_atom": 9.43, "magnetic_order": "none", "dimensions_of_bonding": 0, "is_polar": false, "nearest_neighbours_Å": {"N–H": 1.02, "C–N": 1.17, "C–Se": 1.8, "Co–N": 1.94, "H–Cl": 2.19}, "neighbours": {"Co1 and Co2": "6 N at 1.94 to 1.96 Å [CoN₆ octahedron]", "C": "1 N at 1.17 Å and 1 Se at 1.80 Å (N–C–Se 178°)", "N1, N3, N4 and N5": "3 H at 1.02 to 1.03 Å and 1 Co at 1.94 to 1.96 Å", "N2": "1 C at 1.17 Å", "H1": "1 N at 1.03 Å, facing 1 N at 2.00 Å (N–H···N 159°)", "H2": "1 N at 1.03 Å, facing 1 Cl at 2.19 Å (N–H···Cl 174°)", "H3": "1 N at 1.02 Å, facing 1 Cl at 2.76 Å (N–H···Cl 134°)", "H4, H7 and H10": "1 N at 1.03 Å, facing 1 Cl at 2.30 to 2.40 Å (N–H···Cl 157 to 165°)", "H5 and H8": "1 N at 1.02 Å, facing 1 Se at 2.58 to 2.72 Å (N–H···Se 145 to 147°)", "H6": "1 N at 1.02 Å, facing 1 N at 2.37 Å (N–H···N 126°)", "H9": "1 N at 1.02 Å, facing 1 Cl at 2.66 Å (N–H···Cl 129°)", "Se": "1 C at 1.80 Å", "Cl1": "1 H at 2.19 Å", "Cl2": "4 H (2 at 2.30 and 2 at 2.32 Å)"}, "lowest_mixture_of_other_formulas": [{"formula": "NH4Cl", "space_group": "P-43m", "share_of_atoms": 0.4, "formation_energy_eV_per_atom": -0.706, "structure_is_from": "the Materials Project"}, {"formula": "NH3", "space_group": "P2_13", "share_of_atoms": 0.356, "formation_energy_eV_per_atom": -0.365, "structure_is_from": "the Materials Project"}, {"formula": "C3H6N6", "space_group": "P2_1/c", "share_of_atoms": 0.167, "formation_energy_eV_per_atom": -0.23}, {"formula": "Co3Se4", "space_group": "Fd-3m", "share_of_atoms": 0.058, "formation_energy_eV_per_atom": -0.346, "structure_is_from": "the Materials Project"}, {"formula": "N2", "space_group": "P4_2/mnm", "share_of_atoms": 0.011, "formation_energy_eV_per_atom": -0.047, "structure_is_from": "the Materials Project"}, {"formula": "Co", "share_of_atoms": 0.008}], "energy_above_that_mixture_meV_per_atom": 3}, "measured": ["The calculation began from the structure of COD 7203221 (doi:10.1039/b516629b).", "Measured: volume 9.90 Å³/atom (293 K, diffraction)."], "notes_on_the_results": {"notes": ["DFT reaches this structure both by itself and after a learned potential has taken the relaxation's first steps. No distortion of lower symmetry was looked for, except any that an order of spins or orbitals brings, so the crystal may be unstable against one.", "The strongest bonds, judged by their lengths, form separate CoN₆H₁₈ and SeCN groups and single Cl atoms, and the shortest contact between those is N–H at 2.00 Å. Between atoms other than H it is N–N at 2.98 Å.", "The formation energy is relative to ferromagnetic fcc Co (lower in r²SCAN+rVV10 than its usual form), graphite, N₂ molecules, H₂ molecules, trigonal Se and Cl₂ molecules.", "No moments survive from a start with parallel spins.", "The band gap is indirect, from Γ to the zone-boundary point k = (0.5, 0.5, −0.5). The least direct gap lies at Γ. Here k is in the reciprocal axes of the conventional cell."]}, "run_times": {"relaxation_and_ground_state": ["The learned potential PET-OMat, first guess at the structure, which DFT may not use (60 atoms): 34 s on 4 vCPUs (AMD EPYC).", "r²SCAN+rVV10 single point, 4 runs (60 atoms, spin-polarised): from 11 s (15 k-points) to 23 s (24 k-points) on 16 vCPUs, summing to 61 s.", "r²SCAN+rVV10 relaxation, 5 runs (60 atoms): from 8 s (25 k-points, 2 steps) to 23 s (24 k-points, 11 steps) on 16 vCPUs, summing to 84 s.", "r²SCAN+rVV10 single point with band energies, 2 runs (60 atoms, 25 k-points): 7 s (bands at 12 k-points) and 20 s (bands at 55 k-points) on 16 vCPUs (AMD EPYC).", "Together these used 48 vCPU-minutes."]}}